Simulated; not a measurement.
{"material": "amorphous SiO₂/largely crystalline HfO₂ with an oxide layer of 50% Ba and 50% Ca", "family": "dipole layers between amorphous silica and largely crystalline hafnia", "design": {"dopant": "Ca", "codopant": "Ba", "share": 50}, "added_cations_1e14_per_cm2": {"Ba": 3.63, "Ca": 3.63}, "method": "Learned potentials made this structure. NEP89 quenched the two films, and PET-MAD relaxed them, and then, with every mass set to 25 u, melted the middle of the stack at 5000 K, held it at 3200 K for 4.5 ps, cooled it to 1400 K in 9 ps and then to 100 K, and relaxed it. r²SCAN at 500 eV (PAW, Γ point, dipole correction) then relaxed it for up to 12 steps, towards 0.12 eV/Å. Atoms tagged 0 stayed where the potentials put them, and those tagged 2 moved as one body. The undoped stacks' and crystalline oxides' values were calculated beforehand in the DFT code, with the same PAW files. A threshold shift is the vacuum step of a blank, which is the same stack with a layer of HfO₂, less this stack's.", "check_against_measurements": "This method missed its check: for six elements, differences between mean shifts were 0.32 V off, where 0.25 was allowed and predicting no change gives 0.44. That supports a large change's direction, and not its size. The other quantities are unchecked. No measured shift was compared for Ba. No measured shift was compared for Ca.", "limits": "There is no silicon channel, gate metal or fixed charge, and the layer was put at the interface by hand. The potentials have no explicit long-range electrostatics. PET-MAD's energies favour large dipoles more than r²SCAN's do, so it probably exaggerates differences between layers. The slab's free faces can set its gap. The melt's height is fixed by an assumed volume for each oxide, which the added thickness mostly repeats.", "note": "This is one small glass. Its step scatters from glass to glass by 0.6 to 1.2 V, depending on the layer, so only the mean of many is a prediction. A state's shares are as the DFT code divides it among the atoms, and another division would give other shares.", "zero_of_the_shifts": "The blank only adds HfO₂ to HfO₂, which should shift nothing, yet its vacuum step lies 0.26 ± 0.05 V from that of the stack with no layer, for an unknown cause. So the zero of these shifts is unsure by about that much, and those from the blank were mostly more negative than the measured ones.", "threshold_shift_of_all_cells_V": {"mean": -1.093, "standard_error": 0.077, "cells": 128, "mean_from_the_stack_with_no_layer": -0.828}, "r2SCAN": {"vacuum_step_hafnia_less_silica_eV": -1.265, "slab_gap_eV": 3.108, "highest_filled_state_shares": {"O": 0.95, "Si": 0.03, "Hf": 0.0, "Ba": 0.02, "Ca": 0.0}, "lowest_empty_state_shares": {"O": 0.39, "Si": 0.0, "Hf": 0.6, "Ba": 0.0, "Ca": 0.0}, "threshold_shift_V": -0.294, "largest_force_left_eV_per_angstrom": 0.068, "dopants": {"Ba": {"effective_coordination_number": 4.43, "oxygen_bond_angstrom": 2.654, "share_of_its_oxygens_on_Si": 0.79, "share_of_its_oxygens_on_Hf": 0.32}, "Ca": {"effective_coordination_number": 4.38, "oxygen_bond_angstrom": 2.315, "share_of_its_oxygens_on_Si": 0.59, "share_of_its_oxygens_on_Hf": 0.53}}, "Si_O_Si_bridges": 39, "oxygens_on_one_Si": 18, "O_O_bonds": 0}, "structure_from_the_learned_potentials": {"cell_angstrom": [10.5, 10.5, 29.0], "elements": "O O Si O O O O Si Si O O Si O O O Si O O Si Si Si O O Si O O O Si O O Si Si O O O O O Si Si O O O Si Si O O Si O O Si O O O O O O O O O Si O Si Si O O O O Si Si O O Si O Hf O Hf O Hf Hf O O Hf Hf O O O O Hf O O O O O O O Hf O Hf O Hf O Hf O O Hf O O Hf O O O Hf O Hf O O O O O Hf O O O Hf O O O O Hf Hf O Hf Hf Hf O O O Hf O O O O O Hf Ba Ca O O Ca Ba O Ca Ba Ca O O O O O Ba", "tags": "0111010001010011100100100000110011000100101011101110101000011010111101111122111211212222112221121111121221112222222211111211121212211212222112221111111111111111", "positions_angstrom": [[2.293, 9.936, 7.062], [8.05, 0.553, 9.777], [3.653, 7.873, 14.076], [0.753, 6.252, 11.951], [10.026, 10.475, 7.268], [8.637, 7.216, 11.32], [7.614, 9.796, 5.959], [3.198, 8.731, 6.468], [0.568, 2.601, 8.536], [0.904, 3.728, 15.359], [9.346, 1.275, 5.171], [1.725, 2.359, 15.04], [1.461, 1.271, 8.543], [9.196, 4.045, 5.302], [9.873, 1.071, 11.811], [8.768, 5.501, 14.216], [6.163, 7.476, 16.165], [6.15, 9.936, 8.114], [1.002, 10.329, 7.962], [6.765, 3.674, 15.21], [3.392, 6.002, 7.344], [3.493, 7.612, 7.621], [6.757, 2.924, 13.729], [0.441, 7.893, 5.668], [5.853, 1.203, 6.153], [0.282, 7.858, 7.309], [1.754, 5.787, 7.411], [6.083, 5.442, 6.61], [8.616, 4.621, 12.845], [5.479, 0.257, 10.518], [0.398, 6.431, 8.12], [9.341, 2.633, 6.091], [8.233, 4.415, 15.354], [6.147, 4.659, 11.726], [2.081, 8.043, 5.396], [0.166, 2.857, 6.994], [4.703, 9.292, 5.986], [3.0, 4.192, 9.62], [6.062, 10.117, 6.498], [10.09, 9.16, 5.087], [2.47, 2.244, 13.608], [6.029, 2.026, 8.614], [2.308, 6.581, 11.602], [9.2, 10.286, 5.862], [1.024, 9.434, 9.272], [3.419, 2.834, 10.345], [1.598, 9.278, 10.78], [9.614, 5.577, 7.524], [9.868, 2.424, 9.594], [7.282, 3.785, 12.341], [1.44, 3.819, 9.155], [6.267, 6.156, 8.053], [2.953, 5.406, 10.707], [4.55, 5.86, 6.143], [2.35, 0.129, 11.189], [10.116, 6.56, 5.156], [7.469, 5.895, 5.837], [5.995, 3.833, 6.614], [8.076, 2.392, 7.071], [6.498, 0.556, 9.332], [2.601, 7.982, 10.789], [9.087, 5.544, 5.947], [8.903, 1.639, 10.68], [3.85, 4.76, 8.314], [0.275, 8.725, 11.578], [7.17, 9.374, 14.43], [3.285, 9.429, 14.152], [10.171, 7.194, 11.133], [6.465, 2.39, 7.096], [7.788, 2.622, 11.306], [0.23, 6.753, 9.643], [6.652, 7.883, 14.649], [1.01, 7.522, 19.163], [1.206, 5.663, 19.785], [4.672, 0.467, 21.904], [8.164, 1.729, 23.483], [3.014, 4.827, 16.288], [1.249, 5.834, 15.942], [4.618, 6.031, 16.394], [6.41, 2.88, 23.912], [5.641, 4.803, 15.245], [2.917, 3.42, 17.851], [9.91, 4.314, 22.38], [9.973, 9.641, 20.228], [4.671, 5.717, 21.898], [9.917, 0.438, 23.857], [1.16, 0.472, 21.899], [4.666, 6.976, 23.48], [4.348, 2.242, 18.756], [4.122, 7.14, 18.099], [9.919, 8.13, 23.91], [8.167, 8.445, 22.097], [4.668, 8.444, 22.091], [9.67, 1.629, 19.531], [9.926, 4.844, 20.259], [4.664, 1.729, 23.483], [4.382, 9.792, 18.199], [4.836, 0.509, 19.7], [2.899, 4.523, 20.027], [6.254, 3.252, 18.414], [6.408, 9.739, 20.23], [1.161, 1.729, 23.482], [8.786, 7.113, 18.581], [1.16, 3.196, 22.09], [1.163, 6.98, 23.477], [1.304, 9.907, 18.191], [10.239, 5.962, 14.618], [2.848, 8.496, 18.967], [6.42, 0.438, 23.854], [4.663, 3.191, 22.088], [2.913, 5.687, 23.842], [9.916, 9.566, 22.383], [8.159, 5.722, 21.9], [2.912, 4.31, 22.378], [8.161, 3.195, 22.092], [1.155, 5.72, 21.897], [1.571, 2.264, 18.745], [7.917, 4.332, 18.276], [6.372, 6.893, 19.706], [8.254, 0.266, 19.741], [4.814, 4.695, 18.037], [2.914, 8.127, 23.908], [2.92, 10.098, 20.286], [4.654, 5.924, 19.8], [1.072, 4.997, 17.846], [6.414, 5.687, 23.856], [6.266, 4.39, 20.26], [6.414, 8.129, 23.913], [10.089, 8.497, 18.087], [6.419, 9.562, 22.386], [8.172, 0.471, 21.901], [0.95, 0.711, 19.761], [8.043, 5.673, 19.716], [6.412, 4.314, 22.382], [3.112, 7.158, 20.39], [9.911, 2.881, 23.91], [2.914, 0.438, 23.85], [8.165, 6.977, 23.484], [2.913, 2.878, 23.908], [7.789, 6.804, 14.174], [6.711, 1.542, 19.313], [1.166, 8.446, 22.086], [9.91, 5.688, 23.852], [2.917, 9.562, 22.383], [4.778, 0.864, 13.045], [6.506, 8.47, 18.134], [2.867, 2.106, 16.256], [3.007, 6.819, 13.016], [2.404, 10.299, 16.159], [6.267, 6.748, 10.4], [0.717, 1.058, 15.267], [1.411, 2.176, 11.712], [9.557, 9.812, 13.77], [3.661, 0.906, 9.411], [6.632, 2.666, 16.469], [8.485, 9.828, 17.975], [5.251, 7.645, 13.791], [0.511, 7.73, 16.502], [3.116, 7.178, 15.48], [9.707, 2.831, 17.151]]}, "structure_after_r2SCAN": {"cell_angstrom": [10.5, 10.5, 29.0], "elements": "O O Si O O O O Si Si O O Si O O O Si O O Si Si Si O O Si O O O Si O O Si Si O O O O O Si Si O O O Si Si O O Si O O Si O O O O O O O O O Si O Si Si O O O O Si Si O O Si O Hf O Hf O Hf Hf O O Hf Hf O O O O Hf O O O O O O O Hf O Hf O Hf O Hf O O Hf O O Hf O O O Hf O Hf O O O O O Hf O O O Hf O O O O Hf Hf O Hf Hf Hf O O O Hf O O O O O Hf Ba Ca O O Ca Ba O Ca Ba Ca O O O O O Ba", "tags": "0111010001010011100100100000110011000100101011101110101000011010111101111122111211212222112221121111121221112222222211111211121212211212222112221111111111111111", "positions_angstrom": [[2.293, 9.936, 7.062], [8.11, 0.468, 9.689], [4.032, 7.446, 14.13], [0.916, 6.193, 11.982], [10.026, 10.475, 7.268], [8.759, 7.044, 11.482], [7.614, 9.796, 5.959], [3.198, 8.731, 6.468], [0.568, 2.601, 8.536], [1.17, 3.178, 15.493], [9.346, 1.275, 5.171], [1.998, 1.837, 15.103], [1.461, 1.271, 8.543], [9.196, 4.045, 5.302], [10.043, 0.921, 11.667], [9.134, 5.048, 14.331], [6.403, 6.986, 16.235], [6.15, 9.936, 8.114], [1.002, 10.329, 7.962], [7.187, 3.159, 15.333], [3.392, 6.002, 7.344], [3.493, 7.612, 7.621], [7.117, 2.476, 13.823], [0.441, 7.893, 5.668], [5.853, 1.203, 6.153], [0.282, 7.858, 7.309], [1.754, 5.787, 7.411], [6.083, 5.442, 6.61], [8.887, 4.243, 12.925], [5.545, 0.26, 10.531], [0.398, 6.431, 8.12], [9.341, 2.633, 6.091], [8.648, 3.913, 15.451], [6.331, 4.393, 12.003], [2.081, 8.043, 5.396], [0.166, 2.857, 6.994], [4.703, 9.292, 5.986], [3.01, 4.122, 9.583], [6.062, 10.117, 6.498], [10.09, 9.16, 5.087], [2.676, 1.858, 13.636], [6.029, 2.026, 8.614], [2.46, 6.498, 11.578], [9.2, 10.286, 5.862], [1.059, 9.416, 9.263], [3.416, 2.734, 10.254], [1.668, 9.181, 10.745], [9.614, 5.577, 7.524], [9.838, 2.428, 9.545], [7.491, 3.473, 12.485], [1.438, 3.821, 9.142], [6.267, 6.156, 8.053], [3.05, 5.285, 10.71], [4.55, 5.86, 6.143], [2.472, -0.009, 11.188], [10.116, 6.56, 5.156], [7.469, 5.895, 5.837], [5.995, 3.833, 6.614], [8.076, 2.392, 7.071], [6.537, 0.547, 9.321], [2.654, 7.875, 10.711], [9.087, 5.544, 5.947], [9.0, 1.508, 10.612], [3.85, 4.76, 8.314], [0.367, 8.633, 11.576], [7.484, 8.913, 14.57], [3.706, 9.0, 14.354], [10.279, 7.085, 11.192], [6.465, 2.39, 7.096], [7.867, 2.39, 11.33], [0.244, 6.69, 9.66], [6.979, 7.415, 14.751], [1.334, 6.896, 19.361], [1.557, 5.02, 19.894], [5.032, -0.188, 22.006], [8.524, 1.074, 23.584], [3.368, 4.23, 16.333], [1.608, 5.241, 16.017], [4.938, 5.47, 16.461], [6.77, 2.225, 24.013], [6.047, 4.267, 15.392], [3.264, 2.827, 17.929], [10.27, 3.66, 22.482], [10.326, 9.0, 20.324], [5.031, 5.062, 22.0], [10.277, -0.216, 23.959], [1.521, -0.182, 22.001], [5.026, 6.322, 23.582], [4.705, 1.607, 18.812], [4.413, 6.492, 18.181], [10.28, 7.475, 24.011], [8.527, 7.79, 22.198], [5.029, 7.789, 22.193], [10.043, 0.994, 19.659], [10.284, 4.19, 20.353], [5.025, 1.074, 23.584], [4.74, 9.155, 18.324], [5.191, -0.118, 19.793], [3.261, 3.878, 20.137], [6.593, 2.631, 18.497], [6.767, 9.115, 20.331], [1.522, 1.075, 23.583], [9.13, 6.473, 18.709], [1.521, 2.542, 22.192], [1.523, 6.325, 23.578], [1.644, 9.269, 18.294], [10.649, 5.439, 14.642], [3.18, 7.854, 19.073], [6.781, -0.216, 23.956], [5.024, 2.536, 22.19], [3.274, 5.032, 23.944], [10.277, 8.912, 22.485], [8.52, 5.068, 22.001], [3.273, 3.655, 22.479], [8.522, 2.541, 22.194], [1.516, 5.065, 21.998], [1.961, 1.591, 18.807], [8.262, 3.722, 18.377], [6.707, 6.239, 19.782], [8.604, -0.352, 19.848], [5.15, 4.071, 18.109], [3.274, 7.472, 24.01], [3.269, 9.458, 20.386], [4.992, 5.276, 19.893], [1.501, 4.346, 17.967], [6.775, 5.033, 23.958], [6.612, 3.737, 20.352], [6.774, 7.474, 24.015], [10.432, 7.856, 18.245], [6.78, 8.908, 22.487], [8.532, -0.183, 22.003], [1.315, 0.07, 19.862], [8.388, 5.031, 19.829], [6.773, 3.659, 22.484], [3.481, 6.534, 20.5], [10.272, 2.226, 24.011], [3.274, -0.217, 23.952], [8.526, 6.322, 23.586], [3.273, 2.224, 24.01], [8.172, 6.353, 14.395], [7.069, 0.915, 19.383], [1.526, 7.792, 22.188], [10.271, 5.034, 23.954], [3.277, 8.908, 22.485], [4.916, 0.572, 13.104], [6.86, 7.854, 18.246], [3.171, 1.553, 16.277], [3.326, 6.691, 12.891], [2.72, 9.779, 16.275], [6.45, 6.372, 10.504], [1.016, 0.522, 15.295], [1.574, 2.024, 11.754], [9.668, 9.719, 13.72], [3.706, 0.787, 9.381], [7.063, 2.097, 16.547], [8.834, 9.189, 18.099], [5.618, 7.17, 13.828], [0.924, 7.041, 16.725], [3.475, 6.562, 15.418], [10.079, 2.273, 17.34]]}, "run_times": ["melt and quench of 2 cells with the learned potential PET-MAD, 64 runs (160 atoms): 1,966 to 6,242 s each on 4 vCPUs (AMD EPYC, Intel Xeon).", "r²SCAN relaxation, 128 runs (160 atoms): 118 to 1,112 s each on 16 vCPUs (AMD EPYC, Intel Xeon).", "HSE06 single point, 4 runs (160 atoms): 519 to 1,405 s each on 16 vCPUs (AMD EPYC, Intel Xeon)."]}